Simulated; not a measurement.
{"formula": "Ru2MoAl", "space_group": "P4/mmm", "property": "Bader charges", "method": {"name": "r²SCAN, with Bader's analysis of the density", "program": "our DFT code", "known_error": "In our tests on over 100 crystals, our DFT code's and VASP's mean charges of an element differed by 0.01 e in the median, and by about 0.3 e at most, in perchlorates, where our DFT code's match a calculation with all the electrons."}, "notes": ["A Bader charge is not an oxidation state: in a salt it's usually smaller, and in an alloy it also counts how the atoms share the space.", "Our own script averages the atoms' charges, and gives any maximum of the density on a bond between two like atoms of a non-metal or metalloid to those atoms.", "Electrons between the atoms, as in an electride, count as an atom's unless the density has a maximum there."], "values": {"mean_charges_e": {"Ru": -1.38, "Mo": 0.72, "Al": 2.04}, "mean_basin_volumes_Å3": {"Ru": 18.7, "Mo": 13.2, "Al": 5.0}}, "structure": {"cell": {"a": 2.978, "c": 6.272}, "sites": [["Ru", "2g", 0, 0, 0.2606], ["Mo", "1c", 0.5, 0.5, 0], ["Al", "1d", 0.5, 0.5, 0.5]], "relaxed_in": "r²SCAN", "starting_structure": "a calculated one from the Open Quantum Materials Database"}, "ground_state": {"method": "r²SCAN", "program": "our DFT code", "energy_above_hull_meV_per_atom": 35, "magnetic_order": "none"}, "run_times": {"this_property": ["Our DFT code, r²SCAN single point with Bader charges (4 atoms, 3,872 k-points): 19 s on 4 vCPUs (AMD EPYC)."]}}